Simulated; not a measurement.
{"formula": "BaHgSiS4", "space_group": "Ama2", "property": "band gap", "method": {"name": "HSE06, without phonons or spin–orbit coupling, but for the values that name the coupling", "program": "dft", "known_error": "In our tests on 150 semiconductors to which it gave 1 to 4 eV, HSE06 missed the measured gap by 0.3 eV on average, and was up to about 1 eV too narrow in ionic ones."}, "notes": ["The change that spin–orbit coupling makes to the gap is from HSE06 made self-consistent with it.", "Coordinates of k are in the reciprocal axes of the conventional cell."], "structure": {"cell": {"a": 10.734, "b": 10.487, "c": 6.416}, "sites": [["Ba", "4a", 0, 0, 0], ["Hg", "4b", 0.25, 0.1753, 0.4373], ["Si", "4b", 0.25, 0.2874, 0.9787], ["S", "4b", 0.25, 0.112, 0.8009], ["S", "4b", 0.25, 0.4368, 0.7608], ["S", "8c", 0.0903, 0.2787, 0.1776]], "relaxed_in": "r²SCAN+rVV10", "starting_structure": "a calculated one, made by putting other elements into a structure from the Materials Project or the Crystallography Open Database and relaxing it with the learned potential PET-OMat"}, "values": {"band_gap_eV": 3.19, "gap_type": "indirect", "valence_top_at": "zone-boundary point k = (0, 1, 0)", "conduction_bottom_at": "Γ", "least_direct_gap_eV": 3.31, "least_direct_gap_at": "zone-boundary point k = (0, 1, 0)", "band_gap_with_spin_orbit_eV": 3.18, "least_direct_gap_with_spin_orbit_eV": 3.29}, "ground_state": {"method": "r²SCAN+rVV10", "program": "dft", "energy_above_hull_meV_per_atom": 0, "band_gap_eV": 2.52, "band_gap_with_spin_orbit_eV": 2.51, "magnetic_order": "none"}, "run_times": {"this_property": ["HSE06 single point, 2 runs (14 atoms): 19 s (16 k-points) and 39 s (32 k-points) on 16 vCPUs (Intel Xeon).", "HSE06+SOC single point (14 atoms, 16 k-points): 99 s on 16 vCPUs (Intel Xeon).", "Together these used 42 vCPU-minutes."]}}